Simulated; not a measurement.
{"series": "Quadrupole couplings: perfect cells of amorphous In–Ga–Zn oxides in which Zn is 1/3 of the cations", "what_changes": "how much of the rest is Ga, in place of In, and the rate of cooling where the members' names differ in it", "about": "These values are gathered from the members' own records, and the series may have further members that aren't given here. A pair of members is compared in the methods that have both. The methods disagree on it if two put it in opposite orders, each by more than any stated margin, and it's otherwise too close to tell if one is within that margin. Signs are counted likewise. A percentage is null where the mean size is within the margin. Agreement between methods doesn't show that they're right.", "quantities": [{"quantity": "the mean over a film of the mean size of ¹¹⁵In's C_Q over a cell's atoms, in MHz", "methods_and_checks": ["Plane-wave PAW DFT in VASP 6.6.1, with the potentials In_d, Ga_d_GW, Zn, O and H, at 450 eV, in a periodic amorphous cell of about 72 metal atoms, made self-consistent at the one k-point (¼, ¼, ¼). Each run begins with a rough one in PBEsol, which in a charged cell gives a BRMIX warning, as it starts from neutral atoms. Every run is a single point at a structure that r²SCAN relaxed in our DFT code, in a cell that a learned potential had quenched. r²SCAN and LAK are meta-GGAs, and HSE06 is a screened hybrid. A quadrupole coupling, as NMR sees it, is C_Q = eQV_zz/h, where V_zz is the largest principal value in size of the electric field gradient at the nucleus, with the atoms at rest and no spin. η is that tensor's asymmetry, from 0 to 1, and near 1 the sign of C_Q means little. Q is 2.85783 for ²H, −25.58 for ¹⁷O, 772 for ¹¹⁵In, 107 for ⁷¹Ga and 122 for ⁶⁷Zn, in mb (Pyykkö, Mol. Phys. 116, 1328, 2018), the last good to 8%. The cores are frozen, so their polarisation is left out. Semicore r²SCAN frees the s and p shells under the metals' d shells, with their _sv_GW potentials at 520 eV. In, Ga and Zn count as bonded to O within 2.65, 2.35 and 2.5 Å, and to H within 2.45, 2.2 and 2.25, and H to O within 1.3. Against PySCF's r²SCAN with all electrons in 11 small molecules, the gradients at In, Ga and Zn were on average 10 to 12% too small with the usual potentials, and 2 to 4% with semicore ones, which free the next s and p shells. With either they were about 4% too small at O, and 3% too large at H. In four cells of amorphous InGaZnO₄, semicore potentials raised In's by 10%, Ga's by 9% and Zn's by 4%. No value here is corrected for that. In five defects' cells with the usual potentials, a cutoff of 600 eV or four k-points moved an element's in r²SCAN by under 1% on average. No larger cell was tried, and no second code has repeated a film. Against seven measured couplings of Zn, Ga and O in crystalline oxides and hydroxides, r²SCAN's median miss was 20%, which misses our bar of 15%, LAK's 20% and HSE06's 18%. r²SCAN's were 20 to 26% too small at three Ga, 43% at the one Zn, and up to 17% too large at three O. With semicore potentials, which we tried afterwards, its median miss was 18%. We found none at In or H, or in a film. The methods share their atoms, so they can agree on a difference that is only the sample's scatter."], "members": [{"member": "In:Ga:Zn = 2:0:1, cooled at 30 K/ps", "note": "Over 8 values, with a standard error of about 4.", "r²SCAN": 197.0, "LAK": 195.0, "HSE06": 207.0, "semicore r²SCAN": 214.0}, {"member": "In:Ga:Zn = 5:1:3, cooled at 10 K/ps", "note": "Over 6 values, with a standard error of about 4.", "r²SCAN": 197.0, "LAK": 195.0, "HSE06": 208.0, "semicore r²SCAN": 213.0}, {"member": "In:Ga:Zn = 3:1:2, cooled at 10 K/ps", "note": "Over 7 values, with a standard error of about 4.", "r²SCAN": 207.0, "LAK": 205.0, "HSE06": 218.0, "semicore r²SCAN": 224.0}, {"member": "In:Ga:Zn = 4:2:3, cooled at 10 K/ps", "note": "Over 6 values, with a standard error of about 4.", "r²SCAN": 198.0, "LAK": 196.0, "HSE06": 209.0, "semicore r²SCAN": 216.0}, {"member": "In:Ga:Zn = 1:1:1, cooled at 10 K/ps", "note": "Over 8 values, with a standard error of about 5.", "r²SCAN": 200.0, "LAK": 198.0, "HSE06": 211.0, "semicore r²SCAN": 218.0}, {"member": "In:Ga:Zn = 1:3:2, cooled at 10 K/ps", "note": "Over 8 values, with a standard error of about 8.", "r²SCAN": 208.0, "LAK": 206.0, "HSE06": 220.0, "semicore r²SCAN": 227.0}], "agreement": {"margin": 11.0, "all methods": {"on_each_member's_sign": {"agree": 6, "disagree": 0}, "on_each_pair's_order": {"agree": 0, "disagree": 0, "too_close_to_tell": 15}}, "LAK against r²SCAN": {"on_each_member's_sign": {"agree": 6, "disagree": 0}, "on_each_pair's_order": {"agree": 0, "disagree": 0, "too_close_to_tell": 15}, "mean_difference": -2.0, "mean_absolute_difference_as_percent_of_the_mean_size": 1.0, "mean_absolute_difference_in_changes_between_members_as_percent_of_their_mean_size": null}, "HSE06 against r²SCAN": {"on_each_member's_sign": {"agree": 6, "disagree": 0}, "on_each_pair's_order": {"agree": 0, "disagree": 0, "too_close_to_tell": 15}, "mean_difference": 11.0, "mean_absolute_difference_as_percent_of_the_mean_size": 5.5, "mean_absolute_difference_in_changes_between_members_as_percent_of_their_mean_size": null}, "semicore r²SCAN against r²SCAN": {"on_each_member's_sign": {"agree": 6, "disagree": 0}, "on_each_pair's_order": {"agree": 0, "disagree": 0, "too_close_to_tell": 15}, "mean_difference": 17.5, "mean_absolute_difference_as_percent_of_the_mean_size": 8.7, "mean_absolute_difference_in_changes_between_members_as_percent_of_their_mean_size": null}}}, {"quantity": "the mean over a film of the mean size of ¹⁷O's C_Q over a cell's atoms, in MHz", "methods_and_checks": ["Plane-wave PAW DFT in VASP 6.6.1, with the potentials In_d, Ga_d_GW, Zn, O and H, at 450 eV, in a periodic amorphous cell of about 72 metal atoms, made self-consistent at the one k-point (¼, ¼, ¼). Each run begins with a rough one in PBEsol, which in a charged cell gives a BRMIX warning, as it starts from neutral atoms. Every run is a single point at a structure that r²SCAN relaxed in our DFT code, in a cell that a learned potential had quenched. r²SCAN and LAK are meta-GGAs, and HSE06 is a screened hybrid. A quadrupole coupling, as NMR sees it, is C_Q = eQV_zz/h, where V_zz is the largest principal value in size of the electric field gradient at the nucleus, with the atoms at rest and no spin. η is that tensor's asymmetry, from 0 to 1, and near 1 the sign of C_Q means little. Q is 2.85783 for ²H, −25.58 for ¹⁷O, 772 for ¹¹⁵In, 107 for ⁷¹Ga and 122 for ⁶⁷Zn, in mb (Pyykkö, Mol. Phys. 116, 1328, 2018), the last good to 8%. The cores are frozen, so their polarisation is left out. Semicore r²SCAN frees the s and p shells under the metals' d shells, with their _sv_GW potentials at 520 eV. In, Ga and Zn count as bonded to O within 2.65, 2.35 and 2.5 Å, and to H within 2.45, 2.2 and 2.25, and H to O within 1.3. Against PySCF's r²SCAN with all electrons in 11 small molecules, the gradients at In, Ga and Zn were on average 10 to 12% too small with the usual potentials, and 2 to 4% with semicore ones, which free the next s and p shells. With either they were about 4% too small at O, and 3% too large at H. In four cells of amorphous InGaZnO₄, semicore potentials raised In's by 10%, Ga's by 9% and Zn's by 4%. No value here is corrected for that. In five defects' cells with the usual potentials, a cutoff of 600 eV or four k-points moved an element's in r²SCAN by under 1% on average. No larger cell was tried, and no second code has repeated a film. Against seven measured couplings of Zn, Ga and O in crystalline oxides and hydroxides, r²SCAN's median miss was 20%, which misses our bar of 15%, LAK's 20% and HSE06's 18%. r²SCAN's were 20 to 26% too small at three Ga, 43% at the one Zn, and up to 17% too large at three O. With semicore potentials, which we tried afterwards, its median miss was 18%. We found none at In or H, or in a film. The methods share their atoms, so they can agree on a difference that is only the sample's scatter."], "members": [{"member": "In:Ga:Zn = 2:0:1, cooled at 30 K/ps", "note": "Over 8 values, with a standard error of about 0.04.", "r²SCAN": 2.76, "LAK": 2.57, "HSE06": 2.91, "semicore r²SCAN": 2.75}, {"member": "In:Ga:Zn = 5:1:3, cooled at 10 K/ps", "note": "Over 6 values, with a standard error of about 0.05.", "r²SCAN": 3.0, "LAK": 2.8, "HSE06": 3.15, "semicore r²SCAN": 2.99}, {"member": "In:Ga:Zn = 3:1:2, cooled at 10 K/ps", "note": "Over 7 values, with a standard error of about 0.07.", "r²SCAN": 3.23, "LAK": 3.02, "HSE06": 3.38, "semicore r²SCAN": 3.23}, {"member": "In:Ga:Zn = 4:2:3, cooled at 10 K/ps", "note": "Over 6 values, with a standard error of about 0.05.", "r²SCAN": 3.44, "LAK": 3.22, "HSE06": 3.59, "semicore r²SCAN": 3.43}, {"member": "In:Ga:Zn = 1:1:1, cooled at 10 K/ps", "note": "Over 8 values, with a standard error of about 0.06.", "r²SCAN": 3.62, "LAK": 3.39, "HSE06": 3.77, "semicore r²SCAN": 3.62}, {"member": "In:Ga:Zn = 1:3:2, cooled at 10 K/ps", "note": "Over 8 values, with a standard error of about 0.05.", "r²SCAN": 4.19, "LAK": 3.92, "HSE06": 4.35, "semicore r²SCAN": 4.2}, {"member": "In:Ga:Zn = 0:2:1, cooled at 10 K/ps", "note": "Over 8 values, with a standard error of about 0.03.", "r²SCAN": 4.76, "LAK": 4.46, "HSE06": 4.92, "semicore r²SCAN": 4.77}], "agreement": {"margin": 0.09, "all methods": {"on_each_member's_sign": {"agree": 7, "disagree": 0}, "on_each_pair's_order": {"agree": 21, "disagree": 0}}, "LAK against r²SCAN": {"on_each_member's_sign": {"agree": 7, "disagree": 0}, "on_each_pair's_order": {"agree": 21, "disagree": 0}, "mean_difference": -0.231, "mean_absolute_difference_as_percent_of_the_mean_size": 6.5, "mean_absolute_difference_in_changes_between_members_as_percent_of_their_mean_size": 5.6}, "HSE06 against r²SCAN": {"on_each_member's_sign": {"agree": 7, "disagree": 0}, "on_each_pair's_order": {"agree": 21, "disagree": 0}, "mean_difference": 0.153, "mean_absolute_difference_as_percent_of_the_mean_size": 4.3, "mean_absolute_difference_in_changes_between_members_as_percent_of_their_mean_size": 0.6}, "semicore r²SCAN against r²SCAN": {"on_each_member's_sign": {"agree": 7, "disagree": 0}, "on_each_pair's_order": {"agree": 21, "disagree": 0}, "mean_difference": -0.00143, "mean_absolute_difference_as_percent_of_the_mean_size": 0.2, "mean_absolute_difference_in_changes_between_members_as_percent_of_their_mean_size": 1.3}}}, {"quantity": "the mean over a film of the mean size of ⁶⁷Zn's C_Q over a cell's atoms, in MHz", "methods_and_checks": ["Plane-wave PAW DFT in VASP 6.6.1, with the potentials In_d, Ga_d_GW, Zn, O and H, at 450 eV, in a periodic amorphous cell of about 72 metal atoms, made self-consistent at the one k-point (¼, ¼, ¼). Each run begins with a rough one in PBEsol, which in a charged cell gives a BRMIX warning, as it starts from neutral atoms. Every run is a single point at a structure that r²SCAN relaxed in our DFT code, in a cell that a learned potential had quenched. r²SCAN and LAK are meta-GGAs, and HSE06 is a screened hybrid. A quadrupole coupling, as NMR sees it, is C_Q = eQV_zz/h, where V_zz is the largest principal value in size of the electric field gradient at the nucleus, with the atoms at rest and no spin. η is that tensor's asymmetry, from 0 to 1, and near 1 the sign of C_Q means little. Q is 2.85783 for ²H, −25.58 for ¹⁷O, 772 for ¹¹⁵In, 107 for ⁷¹Ga and 122 for ⁶⁷Zn, in mb (Pyykkö, Mol. Phys. 116, 1328, 2018), the last good to 8%. The cores are frozen, so their polarisation is left out. Semicore r²SCAN frees the s and p shells under the metals' d shells, with their _sv_GW potentials at 520 eV. In, Ga and Zn count as bonded to O within 2.65, 2.35 and 2.5 Å, and to H within 2.45, 2.2 and 2.25, and H to O within 1.3. Against PySCF's r²SCAN with all electrons in 11 small molecules, the gradients at In, Ga and Zn were on average 10 to 12% too small with the usual potentials, and 2 to 4% with semicore ones, which free the next s and p shells. With either they were about 4% too small at O, and 3% too large at H. In four cells of amorphous InGaZnO₄, semicore potentials raised In's by 10%, Ga's by 9% and Zn's by 4%. No value here is corrected for that. In five defects' cells with the usual potentials, a cutoff of 600 eV or four k-points moved an element's in r²SCAN by under 1% on average. No larger cell was tried, and no second code has repeated a film. Against seven measured couplings of Zn, Ga and O in crystalline oxides and hydroxides, r²SCAN's median miss was 20%, which misses our bar of 15%, LAK's 20% and HSE06's 18%. r²SCAN's were 20 to 26% too small at three Ga, 43% at the one Zn, and up to 17% too large at three O. With semicore potentials, which we tried afterwards, its median miss was 18%. We found none at In or H, or in a film. The methods share their atoms, so they can agree on a difference that is only the sample's scatter."], "members": [{"member": "In:Ga:Zn = 2:0:1, cooled at 30 K/ps", "note": "Over 8 values, with a standard error of about 0.5.", "r²SCAN": 20.7, "LAK": 21.1, "HSE06": 21.3, "semicore r²SCAN": 21.5}, {"member": "In:Ga:Zn = 5:1:3, cooled at 10 K/ps", "note": "Over 6 values, with a standard error of about 0.4.", "r²SCAN": 20.6, "LAK": 21.0, "HSE06": 21.1, "semicore r²SCAN": 21.4}, {"member": "In:Ga:Zn = 3:1:2, cooled at 10 K/ps", "note": "Over 7 values, with a standard error of about 0.7.", "r²SCAN": 20.2, "LAK": 20.6, "HSE06": 20.8, "semicore r²SCAN": 20.9}, {"member": "In:Ga:Zn = 4:2:3, cooled at 10 K/ps", "note": "Over 6 values, with a standard error of about 0.8.", "r²SCAN": 21.5, "LAK": 21.9, "HSE06": 22.2, "semicore r²SCAN": 22.3}, {"member": "In:Ga:Zn = 1:1:1, cooled at 10 K/ps", "note": "Over 8 values, with a standard error of about 0.5.", "r²SCAN": 22.2, "LAK": 22.6, "HSE06": 22.7, "semicore r²SCAN": 22.9}, {"member": "In:Ga:Zn = 1:3:2, cooled at 10 K/ps", "note": "Over 8 values, with a standard error of about 0.4.", "r²SCAN": 21.7, "LAK": 22.1, "HSE06": 22.3, "semicore r²SCAN": 22.5}, {"member": "In:Ga:Zn = 0:2:1, cooled at 10 K/ps", "note": "Over 8 values, with a standard error of about 0.7.", "r²SCAN": 23.6, "LAK": 24.0, "HSE06": 24.1, "semicore r²SCAN": 24.5}], "agreement": {"margin": 1.1, "all methods": {"on_each_member's_sign": {"agree": 7, "disagree": 0}, "on_each_pair's_order": {"agree": 11, "disagree": 0, "too_close_to_tell": 10}}, "LAK against r²SCAN": {"on_each_member's_sign": {"agree": 7, "disagree": 0}, "on_each_pair's_order": {"agree": 11, "disagree": 0, "too_close_to_tell": 10}, "mean_difference": 0.4, "mean_absolute_difference_as_percent_of_the_mean_size": 1.9, "mean_absolute_difference_in_changes_between_members_as_percent_of_their_mean_size": 0.0}, "HSE06 against r²SCAN": {"on_each_member's_sign": {"agree": 7, "disagree": 0}, "on_each_pair's_order": {"agree": 11, "disagree": 0, "too_close_to_tell": 10}, "mean_difference": 0.571, "mean_absolute_difference_as_percent_of_the_mean_size": 2.7, "mean_absolute_difference_in_changes_between_members_as_percent_of_their_mean_size": 6.3}, "semicore r²SCAN against r²SCAN": {"on_each_member's_sign": {"agree": 7, "disagree": 0}, "on_each_pair's_order": {"agree": 11, "disagree": 0, "too_close_to_tell": 10}, "mean_difference": 0.786, "mean_absolute_difference_as_percent_of_the_mean_size": 3.7, "mean_absolute_difference_in_changes_between_members_as_percent_of_their_mean_size": 5.6}}}, {"quantity": "the mean over a film of the mean size of ⁷¹Ga's C_Q over a cell's atoms, in MHz", "methods_and_checks": ["Plane-wave PAW DFT in VASP 6.6.1, with the potentials In_d, Ga_d_GW, Zn, O and H, at 450 eV, in a periodic amorphous cell of about 72 metal atoms, made self-consistent at the one k-point (¼, ¼, ¼). Each run begins with a rough one in PBEsol, which in a charged cell gives a BRMIX warning, as it starts from neutral atoms. Every run is a single point at a structure that r²SCAN relaxed in our DFT code, in a cell that a learned potential had quenched. r²SCAN and LAK are meta-GGAs, and HSE06 is a screened hybrid. A quadrupole coupling, as NMR sees it, is C_Q = eQV_zz/h, where V_zz is the largest principal value in size of the electric field gradient at the nucleus, with the atoms at rest and no spin. η is that tensor's asymmetry, from 0 to 1, and near 1 the sign of C_Q means little. Q is 2.85783 for ²H, −25.58 for ¹⁷O, 772 for ¹¹⁵In, 107 for ⁷¹Ga and 122 for ⁶⁷Zn, in mb (Pyykkö, Mol. Phys. 116, 1328, 2018), the last good to 8%. The cores are frozen, so their polarisation is left out. Semicore r²SCAN frees the s and p shells under the metals' d shells, with their _sv_GW potentials at 520 eV. In, Ga and Zn count as bonded to O within 2.65, 2.35 and 2.5 Å, and to H within 2.45, 2.2 and 2.25, and H to O within 1.3. Against PySCF's r²SCAN with all electrons in 11 small molecules, the gradients at In, Ga and Zn were on average 10 to 12% too small with the usual potentials, and 2 to 4% with semicore ones, which free the next s and p shells. With either they were about 4% too small at O, and 3% too large at H. In four cells of amorphous InGaZnO₄, semicore potentials raised In's by 10%, Ga's by 9% and Zn's by 4%. No value here is corrected for that. In five defects' cells with the usual potentials, a cutoff of 600 eV or four k-points moved an element's in r²SCAN by under 1% on average. No larger cell was tried, and no second code has repeated a film. Against seven measured couplings of Zn, Ga and O in crystalline oxides and hydroxides, r²SCAN's median miss was 20%, which misses our bar of 15%, LAK's 20% and HSE06's 18%. r²SCAN's were 20 to 26% too small at three Ga, 43% at the one Zn, and up to 17% too large at three O. With semicore potentials, which we tried afterwards, its median miss was 18%. We found none at In or H, or in a film. The methods share their atoms, so they can agree on a difference that is only the sample's scatter."], "members": [{"member": "In:Ga:Zn = 5:1:3, cooled at 10 K/ps", "note": "Over 6 values, with a standard error of about 0.9.", "r²SCAN": 14.9, "LAK": 14.9, "HSE06": 15.5, "semicore r²SCAN": 16.2}, {"member": "In:Ga:Zn = 3:1:2, cooled at 10 K/ps", "note": "Over 7 values, with a standard error of about 0.7.", "r²SCAN": 15.4, "LAK": 15.5, "HSE06": 16.0, "semicore r²SCAN": 16.8}, {"member": "In:Ga:Zn = 4:2:3, cooled at 10 K/ps", "note": "Over 6 values, with a standard error of about 0.6.", "r²SCAN": 15.4, "LAK": 15.5, "HSE06": 16.1, "semicore r²SCAN": 16.8}, {"member": "In:Ga:Zn = 1:1:1, cooled at 10 K/ps", "note": "Over 8 values, with a standard error of about 0.4.", "r²SCAN": 16.1, "LAK": 16.2, "HSE06": 16.8, "semicore r²SCAN": 17.6}, {"member": "In:Ga:Zn = 1:3:2, cooled at 10 K/ps", "note": "Over 8 values, with a standard error of about 0.4.", "r²SCAN": 16.1, "LAK": 16.1, "HSE06": 16.7, "semicore r²SCAN": 17.5}, {"member": "In:Ga:Zn = 0:2:1, cooled at 10 K/ps", "note": "Over 8 values, with a standard error of about 0.3.", "r²SCAN": 16.0, "LAK": 16.0, "HSE06": 16.6, "semicore r²SCAN": 17.4}], "agreement": {"margin": 1.3, "all methods": {"on_each_member's_sign": {"agree": 6, "disagree": 0}, "on_each_pair's_order": {"agree": 0, "disagree": 0, "too_close_to_tell": 15}}, "LAK against r²SCAN": {"on_each_member's_sign": {"agree": 6, "disagree": 0}, "on_each_pair's_order": {"agree": 0, "disagree": 0, "too_close_to_tell": 15}, "mean_difference": 0.05, "mean_absolute_difference_as_percent_of_the_mean_size": 0.3, "mean_absolute_difference_in_changes_between_members_as_percent_of_their_mean_size": null}, "HSE06 against r²SCAN": {"on_each_member's_sign": {"agree": 6, "disagree": 0}, "on_each_pair's_order": {"agree": 0, "disagree": 0, "too_close_to_tell": 15}, "mean_difference": 0.633, "mean_absolute_difference_as_percent_of_the_mean_size": 4.0, "mean_absolute_difference_in_changes_between_members_as_percent_of_their_mean_size": null}, "semicore r²SCAN against r²SCAN": {"on_each_member's_sign": {"agree": 6, "disagree": 0}, "on_each_pair's_order": {"agree": 0, "disagree": 0, "too_close_to_tell": 15}, "mean_difference": 1.4, "mean_absolute_difference_as_percent_of_the_mean_size": 8.9, "mean_absolute_difference_in_changes_between_members_as_percent_of_their_mean_size": null}}}]}